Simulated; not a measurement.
{"material": "amorphous Al₆₁Si₁₆P₁₂B₁₁ oxide", "family": "silicate glasses and oxynitrides", "design": {"base": "Al", "second": "B", "second_percent": 11, "third": "Si", "third_percent": 16, "fourth": "P", "fourth_percent": 12, "nitrogen": 0}, "nominal_atomic_percent": {"Al": 22.59, "B": 4.07, "O": 62.96, "P": 4.44, "Si": 5.93}, "method": "The learned potential PET-MAD-S 1.6 cooled 6 melts of about 100 atoms (starting temperature 3200 to 3900 K) at 89 to 110 K/ps, with its pressure corrected to DFT's, to 45% of their starting temperature, and then to 300 K in a few ps. r²SCAN+rVV10 then relaxed each glass's atoms and volume at 0 K. Springs kept the hot anions from pairing. So fast a quench leaves more disorder than a real glass has, and the composition may really crystallise or unmix. VASP then calculated the cells in r²SCAN+rVV10 at one k-point, without spin. A cell counts as relaxed if no force is over 0.15 eV/Å. A learned potential proposes how the ions follow a strain or a field, and directions in which it slides are pinned. That can leave one cell's modulus a fifth too high. The moduli are Voigt's averages, an upper bound. Neighbours are counted within 1.32 times the cation's usual distance to its three nearest anions, and their means are over the cations. The mean bond length averages each kind of bond's median. The formation energy is from the elements' crystals and molecules, whose runs had their own cutoff and k-meshes, with no correction. The electrons' responses are plain r²SCAN's. The spectrum is of independent electrons on a finer mesh, with the empty bands raised by HSE06's shift. Tauc's line is fitted where α is 30,000 to 200,000 per cm, and no gap is given where it ends well below the cells' lowest transitions. The index is at 633 nm, from ε∞ in a finite field, with that spectrum's dispersion.", "check_against_measurements": {"summary": "Against measurements on dense films and bulk glasses of oxides and oxynitrides, this method's mean error, and its root-mean-square error in a change, were: density 1% low and 5% (45 cases); Young's modulus 18% low and 21% (29 cases); index 1% high and 3% (34 cases); dielectric constant κ 3% low and 37% (76 cases); Tauc gap 13% low and 23% (31 cases, and 1 with no value). Over amorphous materials of all sorts, they were 1% high and 2% for 50 bond lengths, and 1% high and 13% for 53 coordination numbers. No formation energy or thermal conductivity was compared.", "properties": {"density": {"bar": "met", "least_change_taken_as_resolved": "12%"}, "Young's modulus": {"bar": "missed, with an error in a change of 21% (23% among films), against a bar of 11% and 64% for predicting no change", "least_change_taken_as_resolved": "26%"}, "refractive index": {"bar": "missed, with an error in a change of 4.1% among films, against a bar of 3.5% and 19% for predicting no change", "least_change_taken_as_resolved": "7%"}, "dielectric constant κ": {"bar": "missed, with an error in a change of 37% (45% among films), against a bar of 15% and 90% for predicting no change", "least_change_taken_as_resolved": "45%"}, "Tauc gap": {"bar": "missed, with an error in a change of 23%, against a bar of 9% and 39% for predicting no change", "least_change_taken_as_resolved": "26%"}, "mean bond length": {"bar": "missed, with an error in a change of 2.7% among films, against a bar of 2% and 22% for predicting no change", "least_change_taken_as_resolved": "4%"}, "mean coordination number": {"bar": "missed, with an error in a change of 13% (15% among films), against a bar of 10% and 69% for predicting no change", "least_change_taken_as_resolved": "17%"}}}, "density_g_per_cm3": {"mean": 2.778, "standard_error": 0.021, "cells": 6}, "youngs_modulus_gpa": {"mean": 99.985, "standard_error": 2.236, "cells": 6}, "refractive_index": {"mean": 1.592, "standard_error": 0.003, "cells": 4}, "static_dielectric_constant": {"mean": 6.457, "standard_error": 0.34, "cells": 4}, "tauc_gap_ev": {"mean": 6.595, "standard_error": 0.081, "cells": 4}, "mean_coordination": {"mean": 4.24, "standard_error": 0.036, "cells": 6}, "mean_bond_length_angstrom": {"mean": 1.711, "standard_error": 0.004, "cells": 6}, "formation_energy_ev_per_atom": {"mean": -2.979, "standard_error": 0.003, "cells": 6}, "reuss_lower_bound_on_youngs_modulus_gpa": 89.581, "neighbours": {"Al": {"O": {"number": 4.533, "median_distance_angstrom": 1.802}}, "B": {"O": {"number": 3.125, "median_distance_angstrom": 1.388}}, "O": {"Al": {"number": 1.628, "median_distance_angstrom": 1.802}, "B": {"number": 0.199, "median_distance_angstrom": 1.388}, "P": {"number": 0.287, "median_distance_angstrom": 1.526}, "Si": {"number": 0.378, "median_distance_angstrom": 1.629}}, "P": {"O": {"number": 4.0, "median_distance_angstrom": 1.526}}, "Si": {"O": {"number": 4.057, "median_distance_angstrom": 1.629}}}, "spectrum": {"note": "Near and below the gap it includes the defect states that so fast a quench leaves.", "photon_energy_ev": [5.6, 6.1, 6.6, 7.1, 7.6, 8.1, 8.6, 9.1, 9.6], "epsilon_2": [0.0, 0.002, 0.021, 0.07, 0.17, 0.319, 0.544, 0.777, 1.1]}, "notes_on_the_results": {"remarks": ["HSE06's highest filled and lowest empty levels at Γ, which may be a defect's, lie 6.08, 6.19, 6.21, 5.99 eV apart in the cells. It puts the six levels on each side of the gap 1.17 eV further apart, on average, than r²SCAN does.", "Tauc's line is fitted to the cells' mean r²SCAN spectrum of independent electrons, raised by that much, where α is 30,000 to 200,000 cm⁻¹. α first reaches 10,000 cm⁻¹ at 6.95 eV and 100,000 cm⁻¹ at 8.40 eV.", "The cells' own indices are 1.589, 1.586, 1.597, 1.598, and those cells' mean density is 2.803 g/cm³."]}, "run_times": ["melt and quench on the learned potential PET-MAD-S 1.6 (with VASP's single points, to correct its pressure), 6 runs (97 to 103 atoms): 5,114 to 8,011 s each on 4 vCPUs (AMD EPYC).", "r²SCAN+rVV10 relaxation in VASP, 6 runs (97 to 103 atoms): 215 to 343 s each on 16 vCPUs (AMD EPYC, Intel Xeon).", "r²SCAN response to a field in VASP, 4 runs (97 to 103 atoms): 477 to 992 s each on 16 vCPUs (AMD EPYC, Intel Xeon).", "r²SCAN+rVV10 force constants in VASP, 4 runs (97 to 103 atoms): 391 to 649 s each on 16 vCPUs (AMD EPYC, Intel Xeon).", "r²SCAN+rVV10 elastic constants in VASP, 6 runs (97 to 103 atoms): 513 to 991 s each on 16 vCPUs (AMD EPYC, Intel Xeon).", "HSE06 levels in VASP, 4 runs (97 to 103 atoms): 84 to 226 s each on 16 vCPUs (AMD EPYC, Intel Xeon).", "r²SCAN optical spectrum in VASP, 4 runs (97 to 103 atoms): 383 to 604 s each on 16 vCPUs (AMD EPYC, Intel Xeon)."]}